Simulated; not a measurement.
{"formula": "BaGdCuSe3", "space_group": "Cmcm", "property": "orbital make-up of the electronic states", "method": {"name": "r²SCAN+rVV10, with Löwdin's projections of the states", "program": "our DFT code", "known_error": "In our tests on 61 crystals, our DFT code and VASP agreed within 0.05 eV on a centre and 1 point on a share nine times in ten, but another choice of orbitals often changes a share by 10 to 60% of itself, and typically moves a centre by 0.1 eV, or by 0.3 for an early metal's d and 0.7 for a metal's p."}, "notes": ["Our DFT code projects the states on free atoms' orbitals, made orthogonal by Löwdin's method, and our own script averages over energy, so counts and shares are approximate.", "A shell's centre is the mean energy of the middle 80% of its filled states, over all its element's atoms, and its marks are the means around their 10% and 90% points. Its count includes its share of the bonds, so a formally empty shell has one too.", "r²SCAN puts Gd's filled 4f states about 3 eV too high, and its empty ones too low.", "Energies are from the valence-band top, and states are counted down to −12 eV, or −17 for Ba 5p, Gd 5d and Se 4p. A shell may have gaps between its marks, so its centre is a mean and needn't be a level. Weight in a distant band can pull a mark far out, and the centre too.", "The shares of the highest filled and the lowest empty state are means over any states that are degenerate with them. Those within 0.3 eV can differ, since a flatter band nearby can outweigh that state.", "The rest of the states lies in shells that aren't named, such as most elements' outer s, or in no orbital, as between the atoms. Most metals' empty p shells aren't projected on, so their neighbours' counts and shares take in part of that weight.", "The empty d shell of Ba is projected on for the shares, and not for the counts.", "The d shells of Ba and Gd are wide enough to take in part of the neighbours' states, so their weight in the filled states can be too high.", "These states are calculated without spin–orbit coupling, which would split Ba 5p, Gd 4f and Se 4p.", "The remaining notes are on the crystal's structure and ground state.", "The gap in r²SCAN+rVV10 is typically 20 to 30% too narrow, by our tests.", "r²SCAN+rVV10 can choose the wrong magnetic order, or give one to a crystal that really has none."], "structure": {"cell": {"a": 4.17, "b": 13.912, "c": 10.673}, "sites": [["Ba", "4c", 0, 0.2541, 0.25], ["Gd", "4a", 0, 0, 0], ["Cu", "4c", 0, 0.5328, 0.25], ["Se", "4c", 0, 0.9319, 0.25], ["Se", "8f", 0, 0.3641, 0.5638]], "relaxed_in": "r²SCAN+rVV10", "starting_structure": "a measured one from the Crystallography Open Database"}, "values": {"filled_shells": {"Ba 5p": {"electrons_per_atom": 6.0, "centre_eV": -13.02, "lower_mark_eV": -13.8, "upper_mark_eV": -12.1}, "Gd 5d": {"electrons_per_atom": 2.0, "centre_eV": null, "lower_mark_eV": null, "upper_mark_eV": -1.1}, "Gd 4f": {"electrons_per_atom": 7.1, "centre_eV": -4.88, "lower_mark_eV": -4.9, "upper_mark_eV": -4.8}, "Cu 3d": {"electrons_per_atom": 9.8, "centre_eV": -1.8, "lower_mark_eV": -3.1, "upper_mark_eV": -0.7}, "Se 4p": {"electrons_per_atom": 5.0, "centre_eV": -2.62, "lower_mark_eV": -4.2, "upper_mark_eV": -0.8}}, "shares_within_0.3_eV_of_the_valence_band_top_percent": {"Se 4p": 56, "Cu 3d": 36, "Gd 4f": 3, "Gd 5d": 2, "Ba 5d": 2, "the rest": 2}, "shares_within_0.3_eV_of_the_conduction_band_bottom_percent": {"Gd 5d": 46, "Ba 5d": 35, "Se 4p": 6, "Cu 3d": 4, "Gd 4f": 3, "the rest": 6}, "shares_of_the_highest_filled_state_percent": {"Se 4p": 61, "Cu 3d": 34, "Gd 4f": 3, "the rest": 1}, "shares_of_the_lowest_empty_state_percent": {"Gd 5d": 46, "Ba 5d": 37, "Cu 3d": 6, "Se 4p": 5, "the rest": 6}}, "ground_state": {"method": "r²SCAN+rVV10", "program": "our DFT code", "energy_above_hull_meV_per_atom": 0, "magnetic_order": "antiferromagnetic"}, "notes_on_the_results": {"notes": ["Part of Gd 5d lies far down, among the s bands, which pull its lower mark down to −11.9 eV, and can pull its centre too, which comes out at −3.62 eV, so neither is given as a value.", "The highest energy at which Ba 5p holds most of the states is −12.80 eV, with no empty range between that and the next filled states."]}, "run_times": {"this_property": ["Our DFT code, r²SCAN+rVV10 single point with density of states, 2 runs (24 atoms, 48 k-points, 336-point k-mesh for the density of states, spin-polarised): 4.7 to 5.0 min each on 16 vCPUs (AMD EPYC).", "Of these, the runs added for the analysis of the shells (methods run: r²SCAN+rVV10) used 75 vCPU-minutes.", "Of these, the runs added for the analysis of the band edges (methods run: r²SCAN+rVV10) used 79 vCPU-minutes.", "A calculation may also rest on runs that weren't added for it."]}}